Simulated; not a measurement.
{"property": "binding of a point defect to a dislocation", "host": "Si", "host_structure": "diamond-cubic", "dislocation": "Lomer edge dislocation", "burgers_vector": "1/2⟨110⟩, 3.85 Å long", "line": "⟨110⟩", "glide_plane": "{001}", "form": "5/7 ring (rings as seen along the line)", "defect": "O in place of Si", "series": ["Substitutes for Si, and its vacancy, at the Lomer edge dislocation in Si, by defect", "O in place of Si at the dislocations of Si, by dislocation", "Substitutional O at the Lomer edge dislocation in diamond-cubic elements, by host"], "definition": "The defect's energy in the perfect crystal less that at its best place found at the core, each over the same cell without it, so that a positive value means attraction. The defect is defined by the atoms added and removed, and may take any shape. The main value has the Fermi level at the middle of each method's own gap, and on each side the charge that HSE06 makes stable there, among those found. The cores' own bands keep their filling.", "cell": "A periodic cell of 560 atoms, 15.4 Å long along the line, has two straight dislocations of opposite sign. Each lies 19 Å from the nearest other, and the cell was strained to cancel its mean stress, except along the line. One dislocation takes the defect.", "method": "Plane-wave PAW DFT in our DFT code, at 0 K, with no vibrations or spin–orbit coupling. Every run has a cutoff of 330 eV (the middle of its fade, and below the program's default for many elements) and Gaussian smearing of 0.01 eV. r²SCAN relaxed the structures, at its own lattice. The values in HSE06 and a dielectric-dependent r²SCAN hybrid (8.5% exact exchange, which is 1/ε∞ in r²SCAN) are single points on those. Each supercell's energy follows our DFT code's search for lower electronic states, magnetic ones included. The reference is a perfect supercell of 576 atoms with the same length along the line. Forces are under 0.02 eV/Å, at the k-point (¼, ¼, ¼). Charged cells have Kumagai and Oba's correction, with r²SCAN's static permittivity (a mean of 11.7), and the two cells are aligned by the potential at the atoms farthest from the cores. A charge counts only where our own test finds its carriers bound to the defect, and not spread through the cell or along a core. A carrier that only a hybrid's own relaxation would trap is missed.", "search": "At the core the learned potential PET-MAD made 65 relaxations, from unlike sites and from random leaps. At each charge of the main search another learned potential relaxed 45 starts. DFT relaxed 9 structures: the lowest of those and some sites picked for their strain or bonding, and at other charges its own lowest. The perfect crystal was searched likewise, with 16 in DFT.", "known_errors": "This kind of calculation missed its small check against measurements. In Si, r²SCAN binds neutral O 44% and neutral B 90% more strongly than measured, and neutral Au 53% more weakly, though measurements average over sites. A weaker check of sites, mostly against images of nitride alloys, passed with 9 of 10: in eight cases in GaN, AlN and diamond (four from one experiment) r²SCAN puts the solute on the observed side of the core, as its size alone would, and in GaN it picks the dislocation that gathers more Al, but not the one that gathers more Mg. Binding energies in other hosts, and the charge levels, are unchecked. In 15 repeats, a cell with 1.8 times the atoms changed r²SCAN's binding by 0.025 eV (3%) on average, and by up to 0.08 eV (20%) for a charged dopant in GaAs. In 5, a longer line changed it by 0.016 eV (1%) on average. In 29 random cases, two searches from different seeds, one twice as wide and neither with exchanges of atoms, gave main values within 0.05 eV in 25. For a vacancy and an interstitial in SiC they differed by 0.6 and 0.7 eV (19 and 66%). In 6 cases the energy at some charge differed by over 0.1 eV, so the other charges and the levels are less sure. On 67 bindings in 14 semiconductors, r²SCAN in VASP differed by 0.024 eV (2%) on average, and at most by 0.18 eV (43%), for Cu in InP. That leaves out five in which VASP ended in another spin state, and those in which it gave no value. In 58 tests of r²SCAN, PBEsol and RPBE on small cells, these settings gave forces within 0.5% of those at 600 eV with the default cores.", "doubts": ["Some of these results are doubtful; see the notes after them."], "charge": {"at_the_core": 0, "in_the_perfect_crystal": 0}, "binding_energy_eV": {"r²SCAN": 1.52, "HSE06": 1.61, "dielectric-dependent r²SCAN hybrid": 1.57}, "agreement": "All find attraction. They span 0.09 eV, or 6% of their mean size.", "by_charge": {"+2": {"r²SCAN at the core": "leaves holes in a band", "r²SCAN in the perfect crystal": "leaves holes in a band"}, "+1": {"r²SCAN at the core": "3 Si at 1.83–1.84 Å, 1.0 μB", "r²SCAN in the perfect crystal": "2 Si at 1.70 Å, 1.0 μB, and metastable, as freeing carriers to a band gains 0.12 eV"}, "0": {"r²SCAN at the core": "2 Si at 1.69 Å, 0.0 μB", "r²SCAN in the perfect crystal": "2 Si at 1.69 Å, 0.0 μB", "binding_eV": {"r²SCAN": 1.52, "HSE06": 1.61}}, "−1": {"r²SCAN at the core": "not calculated", "r²SCAN in the perfect crystal": "2 Si at 1.67 Å, 1.0 μB"}, "−2": {"r²SCAN at the core": "leaves electrons in a band", "r²SCAN in the perfect crystal": "not calculated"}}, "charge_levels": {"about": "Transitions between the charges that count, in eV above the perfect crystal's valence edge, so with no shallow, hydrogen-like ones. HSE06 has only the charges that r²SCAN makes stable, or nearly so, in or near its gap, at the core or in the crystal. The core's are given only within the window in which the clean core stays neutral, as judged by the clean array's bands and by opening a bond to trap two carriers.", "r²SCAN": {"crystal's_gap": 0.77, "in_the_perfect_crystal": {"0/−1": 0.64}, "window": [0.21, 0.54], "at_the_core": "none found", "binding_eV_with_the_Fermi_level_at_the_window's_ends": [1.52, 1.52]}, "HSE06": {"crystal's_gap": 1.15, "in_the_perfect_crystal": {"+1/0": 0.06, "0/−1": 0.91}, "window": [0.23, 0.93], "at_the_core": {"+1/0": 0.38}, "binding_eV_with_the_Fermi_level_at_the_window's_ends": [1.76, 1.59]}}, "by_place": {"about": "r²SCAN's binding at each unlike place that it relaxed, with the charge 0 there and in the perfect crystal. ", "columns": ["x from the core's middle (Å)", "y", "the clean site's volume (% over the crystal's)", "nearest atoms", "binding (eV)"], "rows": [[-1.5, 1.4, -7.1, "2 Si at 1.69 Å", 1.52], [0.0, 3.7, -10.9, "3 Si at 1.80–1.84 Å", 1.48], [-1.8, 3.2, -7.1, "2 Si at 1.67 Å", 1.28], [0.0, -4.2, 20.7, "2 Si at 1.69 Å", 0.77], [-9.6, -8.6, -0.1, "2 Si at 1.68 Å", 0.32, "between the dislocations"]]}, "structures_in_r²SCAN": {"about": "Of the main states. Atoms are given in Å from the guest, with z along the line, and at the core y normal to {001}. The crystal's nearest neighbours are 2.36 Å apart. A Löwdin charge depends on its basis, and suits only a comparison of the two places.", "clean_core": {"period_ang": 3.85, "in_7.70_ang_of_line": {"rings_of_3_4_5_or_7_atoms": {"5": 4, "7": 4}, "atoms_without_their_four_usual_neighbours": {}}, "shortest_and_longest_bonds_ang": {"Si–Si": [2.27, 2.56]}, "least_and_greatest_bond_angle_deg": [96, 129]}, "at_the_core": {"ang_from_the_core's_middle": 2.0, "side": "the extra half-plane's (compressed)", "clean_site's_Voronoi_volume_percent_over_the_crystal's": -7.1, "clean_site's_neighbours": {"Si": 4}, "electron's_potential_energy_at_the_clean_site_over_the_far_atoms'_eV": 0.42, "nearest_atoms": "2 Si at 1.69 Å", "ang_off_its_site": 1.15, "host_atoms_that_moved_over_0.3_bonds": 0, "Lowdin_charge_e": -0.78, "moment_added_to_the_cell_muB": 0.0, "atoms": ["O 0.00 0.00 0.00", "Si 0.30 -0.30 -1.64", "Si 0.30 -0.30 1.64", "Si 0.90 2.64 0.00", "Si -1.62 2.49 0.00", "Si -1.20 -2.01 -1.94", "Si -1.20 -2.01 1.94", "Si 2.80 1.22 0.00", "Si 2.64 -0.14 -1.91", "Si 2.64 -0.14 1.91", "Si -3.32 0.82 0.00", "Si -0.82 -3.34 0.00", "Si -0.23 1.08 -3.61", "Si -0.23 1.08 3.61", "Si -3.24 -0.60 -1.91", "Si -3.24 -0.60 1.92"]}, "in_the_perfect_crystal": {"nearest_atoms": "2 Si at 1.69 Å", "ang_off_its_site": 1.08, "host_atoms_that_moved_over_0.3_bonds": 0, "Lowdin_charge_e": -0.78, "moment_added_to_the_cell_muB": 0.0, "relaxation_volume_from_the_cell's_pressure_ang3": -14.3, "atoms": ["O 0.00 0.00 0.00", "Si -1.59 -0.26 0.50", "Si 1.23 -0.26 -1.13", "Si 1.50 0.16 2.60", "Si 0.58 2.78 1.02", "Si 0.40 0.60 -3.14", "Si -1.79 -2.58 0.71", "Si 1.52 -2.58 -1.20", "Si -2.92 0.60 -1.24", "Si -0.69 -3.38 -1.20", "Si -1.82 -0.18 -3.17", "Si -2.68 0.61 2.53", "Si 3.54 0.61 -1.04", "Si -0.58 3.59 -0.99", "Si 1.50 -2.30 2.59"]}}, "notes_on_the_results": {"doubts": ["So whatever happens over about 5 Å from a core may owe more to the cell than to a lone dislocation."]}, "run_times": ["r²SCAN relaxation of the host alone in the dipole's cell, with a search for lower electronic states, in our DFT code (560 atoms): 302 s on 32 vCPUs (AMD EPYC).", "a search of a defect's sites and shapes, with the learned potential PET-MAD, 2 runs (560 to 576 atoms): 204 to 443 s each on 16 vCPUs (AMD EPYC, Intel Xeon).", "r²SCAN relaxation of the defect in the dipole's cell, with a search for lower electronic states, in our DFT code, 9 runs (560 atoms): 27 to 125 s each on one H100.", "relaxations with a learned potential, and not DFT, 9 runs (560 to 576 atoms): 4 to 21 s each on one shared H100.", "r²SCAN relaxation of the host after the guest has left, in the dipole's cell, with a search for lower electronic states, in our DFT code (560 atoms): 29 s on one H100.", "HSE06 single point of the defect in the dipole's cell, with a search for lower electronic states, in our DFT code, 2 runs (560 atoms): 47 to 48 s each on one H100.", "HSE06 single point of the host alone in the dipole's cell, with a search for lower electronic states, in our DFT code (560 atoms): 49 s on one H100.", "r²SCAN relaxation of carriers that the clean core traps, in the dipole's cell, with a search for lower electronic states, in our DFT code, 2 runs (560 atoms): 529 to 591 s each on 32 vCPUs (AMD EPYC).", "dielectric-dependent r²SCAN hybrid single point of the defect in the dipole's cell, with a search for lower electronic states, in our DFT code (560 atoms): 64 s on one H100.", "dielectric-dependent r²SCAN hybrid single point of the host alone in the dipole's cell, with a search for lower electronic states, in our DFT code (560 atoms): 56 s on one H200.", "r²SCAN relaxation of the host alone in the perfect supercell, with a search for lower electronic states, in our DFT code (576 atoms): 321 s on 32 vCPUs (AMD EPYC).", "r²SCAN relaxation of the defect in the perfect supercell, with a search for lower electronic states, in our DFT code, 16 runs (576 atoms): 36 to 140 s each on one H100.", "HSE06 single point of the defect in the perfect supercell, with a search for lower electronic states, in our DFT code, 3 runs (576 atoms): 51 to 57 s each on one H100.", "HSE06 single point of the host alone in the perfect supercell, with a search for lower electronic states, in our DFT code (576 atoms): 47 s on one H100.", "dielectric-dependent r²SCAN hybrid single point of the defect in the perfect supercell, with a search for lower electronic states, in our DFT code (576 atoms): 66 s on one H100.", "dielectric-dependent r²SCAN hybrid single point of the host alone in the perfect supercell, with a search for lower electronic states, in our DFT code (576 atoms): 56 s on one H200."]}